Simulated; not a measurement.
{"formula": "NbBe3", "space_group": "R-3m", "property": "orbital make-up of the electronic states", "method": {"name": "r²SCAN, with Löwdin's projections of the states", "program": "our DFT code", "known_error": "In our tests on 61 crystals, our DFT code and VASP agreed within 0.05 eV on a centre and 1 point on a share nine times in ten, but another choice of orbitals often changes a share by 10 to 60% of itself, and typically moves a centre by 0.1 eV, or by 0.3 for an early metal's d and 0.7 for a metal's p."}, "notes": ["Our DFT code projects the states on free atoms' orbitals, made orthogonal by Löwdin's method, and our own script averages over energy, so counts and shares are approximate.", "A shell's centre is the mean energy of the middle 80% of its filled states, over all its element's atoms, and its marks are the means around their 10% and 90% points. Its count includes its share of the bonds, so a formally empty shell has one too.", "Energies are from the Fermi level, and states are counted down to −17 eV. A shell may have gaps between its marks, so its centre is a mean and needn't be a level. Weight in a distant band can pull a mark far out, and the centre too.", "Densities of states are of both spins, and are converged to about 5%, except beside narrow peaks and in dips. Those at the Fermi level are averaged over about 0.1 eV, so beside a steep edge they take in its tail."], "caution": "Some of these results are doubtful; see the notes after them.", "structure": {"cell": {"a": 4.562, "c": 21.001}, "sites": [["Nb", "3a", 0, 0, 0], ["Nb", "6c", 0, 0, 0.1399], ["Be", "3b", 0, 0, 0.5], ["Be", "6c", 0, 0, 0.3344], ["Be", "18h", 0.1639, 0.8361, 0.252]], "relaxed_in": "r²SCAN", "starting_structure": "a calculated one from the Materials Project"}, "values": {"filled_shells": {"Nb 4d": {"electrons_per_atom": 4.0, "centre_eV": -1.82, "lower_mark_eV": -4.7, "upper_mark_eV": -0.5}}, "states_at_the_fermi_level_per_eV_per_atom": 0.29, "mean_states_per_eV_per_atom_in_ranges_from_the_fermi_level": {"−1.5 to 0 eV": 0.57, "−0.3 to 0 eV": 0.22, "0 to 0.3 eV": 0.28, "0 to 1.5 eV": 0.21}, "shares_at_the_fermi_level_percent": {"Nb 4d": 60, "the rest": 40}, "states_at_the_fermi_level_per_eV_per_atom_of_its_element": {"Nb 4d": 0.7}}, "ground_state": {"method": "r²SCAN", "program": "our DFT code", "energy_above_hull_meV_per_atom": 0, "magnetic_order": "none"}, "notes_on_the_results": {"notes": ["Within 1.5 eV of the Fermi level the density of states, per eV and atom and averaged over about 0.1 eV, is highest (0.88) at −0.70 eV. It stays above half of that from −1.83 to −0.38 eV. Within 1.5 eV of the Fermi level it is lowest (0.14) at +0.80 eV.", "The rest of the states lies in shells that aren't named, such as most elements' outer s, or in no orbital, as between the atoms. At the Fermi level it is so large that the named shells are a poor description. Most metals' empty p shells aren't projected on, so their neighbours' counts and shares take in part of that weight."]}, "run_times": {"this_property": ["Our DFT code, r²SCAN single point with density of states (12 atoms, 9×9×9 k-mesh, 17×17×17 k-mesh for the density of states): 10 s on 16 vCPUs (AMD EPYC)."]}}